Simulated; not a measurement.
{"step": "CH3CH(CH3)OH* → CH3CH(CH3)O* + H*", "covered_by": "(MeCp)*, 3 in the cell, or 1.9 a nm²", "abbreviations": {"MeCp": "methylcyclopentadienyl, C6H7"}, "face": "Rh(111)", "about": "Part of a network of reactions for the thermal atomic layer deposition of Rh on itself. The slab was cut from the crystal at rev-vdW-DF2's lattice (a = 3.811 Å), and is 6.6 Å thick, with its lowest 50% of atoms held. In rev-vdW-DF2's tests of this slab with Cl, CO and an adatom, a finer k-mesh than the energies' moved an energy of adsorption by up to 0.01 eV (0.6%), a wider cell (where the site was the same) by 0.04 eV (2.1%), and more held layers by 0.06 eV (3.0%), where the percentages are of those energies' mean size. The clean slab has no moment in rev-vdW-DF2, but r²SCAN+rVV10 has a magnetic state that is 3 meV an atom lower, which isn't used.", "method": "Plane-wave PAW DFT in our DFT code. rev-vdW-DF2 made the structures and vibrations, from starts that learned potentials proposed, and r²SCAN+rVV10, optB88-vdW and RPBE are single points on those structures. optB88-vdW is close kin to rev-vdW-DF2, so their agreement shows little. RPBE has no dispersion, so it binds large fragments too weakly, to the slab and to each other. A star marks what is adsorbed. Energies are electronic, with no zero-point energy unless they say so. PET-MAD ran with D3 dispersion. The slab is Rh100, with its lowest 50 atoms held, in a cell of 1.57 nm² by 25 Å, with a dipole correction. Its k-mesh is 2×2 shifted for structures and 3×3 for energies, which are extrapolated from a Gaussian smearing of 0.2 eV. Each energy had a search for lower electronic states. rev-vdW-DF2's also tested for a magnet, and the other methods have spin only where it found one. In a bond or a structure the slab's atoms are marked (s) and the layer's (l), and z is from the slab's highest atom under the layer alone. Atoms count as bonded within 1.22 times the sum of their covalent radii plus 0.1 Å, and hollows of different stacking aren't told apart. Wavenumbers are with the slab held still, so by the reduced mass the stretch of a bond to one of its atoms is too low, by up to about half where that atom is much the lighter. The layer is held still too, so the stretch of a heavy atom's bond to one of its light atoms can be several times too low. The layer's copies are spectators, and whatever the equation names is added to them. Every structure has that same count, which stay whole on the slab but are arranged anew, and its energy is taken against the layer alone, as its own search arranged it, which needn't be the lowest way. What is added can squeeze the spectators into the rest of a small cell, which can cost more than on a wide face at this coverage. Only a metal atom that is added, bare or in a complex, may bond to spectators, and not if one of its ligands is their like. Any other bond to one counts as another species, and so as another step. Whether such a layer would form, or last at a process's temperature, isn't tested here. Each reactant and product is at its lowest found, in a cell of its own with the whole layer.", "the_layer_alone_in_rev-vdW-DF2": {"copies_by_their_bonds": {"C to 1 Rh (×5)": 3}}, "search": "The learned potential PET-MAD began 18 scans and 40 guesses with the bonds half made, tried tops in 64 further arrangements of the spectators, and refined the lowest. DFT tried 3 of its lowest paths, and a lower one may exist. Moves between sites, of the spectators too, are taken to be faster than the step.", "known_errors": ["Against 15 barriers of small molecules on Ru, Rh, Ir and NiAl, derived from measurements (three are those of functionals that match molecular beams, one of them RPBE), the mean absolute error was 0.41 eV (46% of the mean size) in rev-vdW-DF2, 0.50 (55%) in r²SCAN+rVV10, 0.35 (39%) in optB88-vdW and 0.16 (18%) in RPBE. On average rev-vdW-DF2 put the 7 from the gas 0.56 eV (77%) too low, the 5 splittings on the surface 0.29 eV (31%) too low and the 3 recombinations 0.28 eV (22%) too high. In rev-vdW-DF2, 29 differences between them of over 0.2 eV (0.87 on average) were 58% off, and 86% had the right sign. So rev-vdW-DF2 missed our pass mark (0.2 eV and 25%, with differences under 50% off and 85% right in sign). RPBE met it. Trends between faces are barely tested. No measured case had a halogen, a precursor or a large ligand, or was on Mo or a silicide.", "That check is of clean faces. Among spectators only two values were checked, water's binding among O on Ru and CO's barrier to burning among O on Rh (with 0.44 of a layer, against the measured 0.5), and the mean absolute error was 0.18 eV (20% of the mean size) in rev-vdW-DF2, 0.33 (37%) in r²SCAN+rVV10, 0.18 (21%) in optB88-vdW and 0.27 (30%) in RPBE. These are too few for a pass.", "A lower arrangement may exist. A fragment that is no step's reactant has seldom had such a start.", "Of 161 random states and tops on covered faces, a search twice as long from another seed found one lower by over 0.1 eV for 29 (18%), by 1.12 eV at most, and only a higher one for 25. It found one for 1 of the 2 that had none.", "In 14 random cases with no spin in the narrower cells, VASP's r²SCAN+rVV10 gave the saddles' heights over their two ends within 0.008 eV of this program's on average (1.0% of their mean size), and 0.04 eV at worst."], "outcome": "The top is a saddle that was converged on DFT's forces, with a negative curvature along its mode. DFT relaxations from its two sides gave the structures before and after it. Those could stop at 0.05 eV/Å, so either may be a shelf and no true minimum.", "top_above_the_reactants_eV": {"covered": {"rev-vdW-DF2": 0.61, "r²SCAN+rVV10": 0.63, "optB88-vdW": 0.64, "RPBE": 0.82, "range": "0.21 eV, 31% of their mean size (0.03 eV without RPBE)"}, "clean": {"rev-vdW-DF2": 0.79, "r²SCAN+rVV10": 0.83, "optB88-vdW": 0.84, "RPBE": 0.97}}, "top_above_the_free_molecule_eV": {"covered": {"rev-vdW-DF2": -0.09, "r²SCAN+rVV10": -0.22, "optB88-vdW": -0.2, "RPBE": 1.08, "range": "1.30 eV, 327% of their mean size (0.13 eV without RPBE)", "signs": "differ, but only by RPBE's"}, "clean": {"rev-vdW-DF2": -0.03, "r²SCAN+rVV10": -0.2, "optB88-vdW": -0.06, "RPBE": 1.02}}, "rise_of_the_top_from_the_clean_face_eV": {"rev-vdW-DF2": -0.06, "r²SCAN+rVV10": -0.02, "optB88-vdW": -0.14, "RPBE": 0.06, "range": "0.20 eV, of values near zero (0.12 eV without RPBE)", "signs": "differ, but only by RPBE's"}, "rates": {"about": "By transition-state theory, at kT/h over the highest in free energy of the top and the two sides, with no tunnelling, diffusion or count of equivalent paths. Where two fragments meet, a constant is per site, and is to be multiplied by both coverages. The adsorbate's atoms vibrate harmonically on a rigid slab, with imaginary modes and those under 50 cm⁻¹ raised to that, which understates the entropy of what is loosely bound. They leave out the layer's own vibrations and the entropy of its arrangements. The products apart have no energy here, so no rise to them is counted.", "°C": [200, 300, 400], "forward": {"rev-vdW-DF2_zero_point_change_to_the_top_eV": -0.22, "rev-vdW-DF2_prefactor_over_the_top_at_300_°C_per_s": "1.7e+12", "log10_rate_constant_per_s": {"rev-vdW-DF2": [8.0, 8.8, 9.3], "r²SCAN+rVV10": [7.7, 8.6, 9.2], "optB88-vdW": [7.6, 8.5, 9.1], "RPBE": [5.8, 7.0, 7.8], "range": [2.2, 1.8, 1.5], "range_without_RPBE": [0.4, 0.3, 0.2]}}, "from_the_gas": {"about": "Of an ideal gas that is trapped at every collision, and then either leaves or takes this step, on 15 sites a nm². It assumes a free way to where the path begins, which may be a ready hole in the layer, so the real chance may be orders of magnitude lower.", "collisions_per_site_and_s_at_10_Pa": [10000.0, 9500.0, 8700.0], "log10_chance_per_collision_if_the_way_in_is_free": {"rev-vdW-DF2": [-1.5, -1.8, -2.1], "r²SCAN+rVV10": [-0.4, -0.8, -1.2], "optB88-vdW": [-0.5, -0.9, -1.3], "RPBE": [-14.0, -12.2, -10.9], "range": [13.6, 11.4, 9.7], "range_without_RPBE": [1.1, 1.0, 0.9]}}}, "in_rev-vdW-DF2": {"apart": {"CH3CH(CH3)OH*": "no bond to the slab", "H*": "H to 3 Rh"}, "along_the_path": {"before": {"eV_against_the_top_on_the_structures_mesh": -0.62, "parting_O11–H12_Å": 0.99, "bonded": "no bond to the slab"}, "top": {"eV_against_the_top_on_the_structures_mesh": 0.0, "parting_O11–H12_Å": 1.53, "bonded": "O to 1 Rh; H to 1 Rh"}, "after": {"eV_against_the_top_on_the_structures_mesh": -0.53, "parting_O11–H12_Å": 3.31, "bonded": "O to 1 Rh; H to 3 Rh"}}, "at_the_top": {"bonds_to_the_slab_Å": {"O11–Rh(s)": [2.12], "H12–Rh(s)": [1.7]}, "own_bonds_Å": {"C1–C5": 1.52, "C5–C7": 1.53, "C5–O11": 1.42}, "bader_charge_e": -0.33, "bader_charges_e": {"C1": 0.01, "C5": 0.51, "C7": 0.02, "O11": -0.95}, "work_function_eV": {"the_layer_alone": 3.85, "with_it": 3.85}, "wavenumbers_cm-1": "466i 49 64 89 146 207 217 252 279 385 444 517 569 810 885 896 906 990 1096 1106 1137 1276 1285 1327 1345 1402 1414 1427 1441 2612 2841 2933 2948 2987 2999 3019", "to_the_nearest_spectators_Å": ["H10–H(l) 2.24", "O11–H(l) 2.34", "H12–H(l) 2.57"], "structure_Å": "C1 0.00 0.00 3.09; H2 -0.92 0.07 3.70; H3 -0.15 0.60 2.17; H4 0.84 0.44 3.65; C5 0.28 -1.45 2.72; H6 1.22 -1.48 2.10; C7 0.50 -2.32 3.96; H8 -0.41 -2.32 4.59; H9 1.34 -1.95 4.56; H10 0.71 -3.36 3.67; O11 -0.79 -1.99 1.97; H12 -0.26 -3.18 1.15; Rh(s) -0.88 -1.61 -0.12; Rh(s) 0.44 -3.95 -0.18; H(l) 1.01 -5.15 2.36; H(l) -3.09 -1.81 2.36; H(l) -1.42 -5.08 2.44"}}, "notes": ["CH3CH(CH3)OH* is bound differently on the clean face (O to 1 Rh), so the two faces' values are of unlike states.", "Some of the clean face's values are from a cell of another width.", "In RPBE the reactant lies above the free molecule at this structure, so barriers and rates from that state mean little there."], "doubts": ["The barrier to getting through the layer from the gas has no estimate here, and may be what limits this step."], "run_times": ["a search for a fragment's layers with the learned potential PET-MAD (191 atoms): 3,828 s on 16 vCPUs (AMD EPYC).", "anneals by molecular dynamics, and relaxations with a learned potential, and not DFT (139 atoms): 109 s on one shared H100.", "relaxations with a learned potential, and not DFT (139 atoms): 2 s on one shared H100.", "rev-vdW-DF2 relaxation of a slab in our DFT code, 4 runs (139 atoms): 261 to 433 s each on 16 vCPUs (AMD EPYC).", "a run of our DFT code that needed more memory (139 atoms): 1,418 s on 16 vCPUs (AMD EPYC).", "rev-vdW-DF2 single point on a slab in our DFT code, with a search for lower electronic states (139 atoms): 635 s on 32 vCPUs (AMD EPYC).", "a search for a fragment's poses with the learned potential PET-MAD (112 atoms): 1,099 s on 16 vCPUs (AMD EPYC).", "a search for a step's saddles with the learned potential PET-MAD, 2 runs (112 to 151 atoms): 800 to 2,150 s each on 16 vCPUs (AMD EPYC, Intel Xeon).", "a search for a fragment's poses among spectators with the learned potential PET-MAD (151 atoms): 1,022 s on 16 vCPUs (Intel Xeon).", "rev-vdW-DF2 search for a saddle and its ends in our DFT code, with the learned potential PET-MAD choosing the steps (151 atoms): 1,657 s on 16 vCPUs (AMD EPYC).", "rev-vdW-DF2 single point on a slab in our DFT code, with a search for lower electronic states, 3 runs (139 to 151 atoms): 92 to 1,505 s each on 16 vCPUs (AMD EPYC, Intel Xeon).", "r²SCAN+rVV10 single point on a slab in our DFT code, with a search for lower electronic states, 2 runs (139 to 151 atoms): 907 to 1,041 s each on 16 vCPUs (Intel Xeon).", "optB88-vdW single point on a slab in our DFT code, with a search for lower electronic states, 2 runs (139 to 151 atoms): 449 to 456 s each on 16 vCPUs (Intel Xeon).", "RPBE single point on a slab in our DFT code, with a search for lower electronic states, 2 runs (139 to 151 atoms): 92 to 117 s each on 16 vCPUs (AMD EPYC).", "rev-vdW-DF2 force constants of an adsorbate by finite differences in our DFT code, 2 runs (151 atoms): 1,310 to 1,982 s each on 16 vCPUs (AMD EPYC, Intel Xeon)."]}